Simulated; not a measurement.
{"formula": "Ta3Mo5", "space_group": "Immm", "property": "plasma frequency and Fermi velocity", "method": {"name": "r²SCAN", "program": "The DFT code and BoltzTraP2 26.3.1", "known_error": "In our tests on 28 metals, its plasma frequencies missed the measured ones by 13% in the median and were mostly too high, most of all in the magnets Fe and FeSn, at 1.7 and 2.6 times the measured."}, "notes": ["BoltzTraP2 interpolated the bands from 1728 irreducible k-points. The sums over the Fermi surface are at 300 K, without spin–orbit coupling. The plasma frequency is Drude's, unscreened. All electrons are taken to have one mean free path λ, which isn't calculated. Correlations that make electrons heavier are left out."], "structure": {"cell": {"a": 3.198, "b": 4.524, "c": 18.127}, "sites": [["Ta", "2a", 0, 0, 0], ["Ta", "4j", 0.5, 0, 0.3753], ["Mo", "2c", 0.5, 0.5, 0], ["Mo", "4i", 0, 0, 0.2474], ["Mo", "4j", 0.5, 0, 0.1287]], "relaxed_in": "r²SCAN", "starting_structure": "a calculated one from the Alexandria database"}, "values": {"plasma_frequency_eV": 6.68, "rms_fermi_velocity_1e5_m_per_s": 7.99, "resistivity_times_mean_free_path_1e-16_ohm_m2": 9.22, "lowest_plasma_frequency_eV": 5.48, "highest_plasma_frequency_eV": 7.22, "resistivity_times_mean_free_path_along_best_axis_1e-16_ohm_m2": 7.91, "resistivity_times_mean_free_path_along_worst_axis_1e-16_ohm_m2": 13.6}, "ground_state": {"method": "r²SCAN", "program": "dft", "energy_above_hull_meV_per_atom": 4, "magnetic_order": "none"}, "notes_on_the_results": {"notes": ["The plasma frequency is 7.22 eV along b, 7.19 along a and 5.48 along c, with a root mean square of 6.68. On their own k-mesh, these sums have 0.44 states per eV and atom at the Fermi level.", "The resistivity times λ is 7.91 × 10⁻¹⁶ Ω m² along b, 7.99 along a and 13.6 along c, with a harmonic mean of 9.22."]}, "run_times": {"this_property": ["r²SCAN single point with band energies (8 atoms, 400 k-points, bands at 103 k-points): 17 s on 4 vCPUs (AMD EPYC).", "r²SCAN single point with band energies, 7 runs (8 atoms, 400 k-points): from 10 s (bands at 320 k-points) to 17 s (bands at 864 k-points) on 16 vCPUs (AMD EPYC), summing to 99 s.", "BoltzTraP2, band interpolation and Boltzmann transport, 4 runs (8 atoms): from 14 s (8 bands, 103 irreducible k-points) to 29 s (9 bands, 1,728 irreducible k-points) on 4 vCPUs (AMD EPYC), summing to 71 s.", "Together these used 32 vCPU-minutes."]}}